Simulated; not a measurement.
{"formula": "FeHPO4", "space_group": "Pnma", "property": "electric field gradients and quadrupole couplings", "method": {"name": "r²SCAN+U (U = 2.5 eV on Fe)", "program": "dft", "known_error": "In our tests on 74 crystals, none a known magnet or with a U, 83 quadrupole couplings lay typically 10% from the measured ones, but small ones can be far off, and in four salts with nearly degenerate d orbitals Fe's Mössbauer splittings were mostly 1.6 to 3 times too large."}, "notes": ["The gradients are for atoms at rest. Vzz is the tensor's principal value of largest size. A coupling is the size of eQVzz/h, for the isotope's tabulated quadrupole moment Q (Stone, IAEA, INDC(NDS)-0833, 2021). A site's number counts its element's sites in the structure's order.", "The gradients are those of the magnetic state, whose order, uneven filling of the orbitals or slight distortion can give a site a gradient or an asymmetry that the structure's symmetry forbids. Where it makes a site's atoms differ, the largest is given. An NQR line leaves out the hyperfine field of that order, which would split it.", "Our tests had no ²H. Where water or a CH₃, NH₃ or NH₄ group turns, a measured coupling is an average, and can be far smaller.", "The remaining notes are on the crystal's structure and ground state.", "In our tests on oxides, the gap in r²SCAN with a U missed measured ones by 0.5 eV on average, and was about as often too wide as too narrow.", "r²SCAN+U can choose the wrong magnetic order, or give one to a crystal that really has none."], "caution": "Some of these results are doubtful; see the notes after them.", "structure": {"cell": {"a": 9.463, "b": 6.039, "c": 5.101}, "sites": [["Fe", "4c", 0.2015, 0.25, 0.3092], ["H", "4a", 0, 0, 0], ["P", "4c", 0.4396, 0.25, 0.8158], ["O", "4c", 0.098, 0.25, 0.6376], ["O", "4c", 0.3541, 0.25, 0.0633], ["O", "8d", 0.0981, 0.5421, 0.1433]], "relaxed_in": "r²SCAN+U (U = 2.5 eV on Fe)", "starting_structure": "a calculated one from the Open Quantum Materials Database"}, "values": {"sites": {"Fe": {"Vzz_1e21_V_per_m2": 7.5, "asymmetry": 0.45}, "H": {"Vzz_1e21_V_per_m2": 0.39, "asymmetry": 0.96, "isotope": "2H", "quadrupole_coupling_size_MHz": 0.027, "highest_NQR_line_MHz": 0.027}, "P": {"Vzz_1e21_V_per_m2": -2.01, "asymmetry": 0.77}, "O1": {"Vzz_1e21_V_per_m2": 9.17, "asymmetry": 0.34, "Vzz_axis": "towards a neighbouring P", "isotope": "17O", "quadrupole_coupling_size_MHz": 5.68, "highest_NQR_line_MHz": 1.67}, "O2": {"Vzz_1e21_V_per_m2": 10.2, "asymmetry": 0.04, "Vzz_axis": "towards a neighbouring P", "isotope": "17O", "quadrupole_coupling_size_MHz": 6.32, "highest_NQR_line_MHz": 1.89}, "O3": {"Vzz_1e21_V_per_m2": 8.28, "asymmetry": 0.89, "Vzz_axis": "towards a neighbouring P", "isotope": "17O", "quadrupole_coupling_size_MHz": 5.13, "highest_NQR_line_MHz": 1.38}}}, "ground_state": {"method": "r²SCAN+U", "program": "dft", "energy_above_hull_meV_per_atom": 57, "magnetic_order": "antiferromagnetic"}, "notes_on_the_results": {"notes": ["By Löwdin's projections, O1's p orbital along the axis of Vzz holds 1.58 electrons, and the two across it 1.80 each on average; O2's p orbital along the axis of Vzz holds 1.58 electrons, and the two across it 1.81 each on average; O3's p orbital along the axis of Vzz holds 1.55 electrons, and the two across it 1.78 each on average. These counts move charge from anions to cations, so they compare only between sites with like neighbours, and to about 0.03 electron. In our tests such counts followed large changes of a gradient, but not always those of about 10%.", "Where the asymmetry is near 1, Vzz's sign and axis say little.", "The remaining notes are on the crystal's structure and ground state.", "The electrons with a U may settle in several states, and this is the lowest that a search found in this cell."]}, "run_times": {"this_property": ["r²SCAN+U single point with electric field gradients (28 atoms, 120 k-points, spin-polarised): 27 s on 16 vCPUs (AMD EPYC).", "r²SCAN+U single point (28 atoms, 120 k-points, spin-polarised): 34 s on 16 vCPUs (AMD EPYC).", "Together these used 16 vCPU-minutes."]}}